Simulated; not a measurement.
{"formula": "InZr3F15", "space_group": "R-3c", "property": "electronic permittivity and Born charges", "method": {"name": "HSE06 perturbation theory, with the ions held, on the structure from r²SCAN", "program": "dft", "known_error": "In our tests of HSE06 on 19 crystals without moments, the electronic permittivity was typically 2% from the measured one, and at worst 35% too low."}, "notes": ["The indices and the reflectance, at normal incidence, hold well below the gap and above the vibrations, and the polarisability is by Clausius and Mossotti's relation. A single permittivity is a mean over directions, and the single index and the reflectance follow from the mean electronic permittivity. The principal indices are listed lowest first, and the birefringence is their spread.", "Tensors have x along a and y in the plane of a and b, and a Born tensor is that of the atom at its site's listed position, with a row for each direction of the field. An element's sites are numbered in the structure's order.", "The structure's stability wasn't tested in HSE06.", "The remaining notes are on the crystal's structure and ground state.", "The gap of a halide in r²SCAN is typically 25 to 35% too narrow, by our tests."], "values": {"electronic_permittivity": 2.5, "refractive_index": 1.58, "principal_refractive_indices": [1.582, 1.583, 1.583], "birefringence": 0.001, "reflectance_below_the_gap": 0.051, "electronic_polarisability_Å3_per_formula_unit": 18.8, "electronic_permittivity_tensor": [[2.51, 0, 0], [0, 2.51, 0], [0, 0, 2.5]], "born_charges_e": [{"site": "In", "mean": 3.5, "tensor": [[3.59, 0, 0], [0, 3.59, 0], [0, 0, 3.33]]}, {"site": "Zr", "mean": 5.25, "tensor": [[5.32, 0, 0], [0, 5.13, -0.19], [0, -0.13, 5.29]]}, {"site": "F1", "mean": -1.34, "tensor": [[-0.69, 0, 0], [0, -1.13, -0.85], [0, -0.85, -2.19]]}, {"site": "F2", "mean": -1.33, "tensor": [[-1.45, 0.81, 0.58], [0.78, -1.4, -0.52], [0.57, -0.54, -1.14]]}, {"site": "F3", "mean": -1.21, "tensor": [[-0.85, -0.32, 0.13], [-0.32, -1.81, 0.56], [0.13, 0.55, -0.97]]}]}, "structure": {"cell": {"a": 12.125, "c": 11.135}, "sites": [["In", "6a", 0, 0, 0.25], ["Zr", "18e", 0.4304, 0, 0.25], ["F", "18e", 0.7119, 0, 0.25], ["F", "36f", 0.0513, 0.4753, 0.6236], ["F", "36f", 0.0761, 0.1593, 0.1393]], "relaxed_in": "r²SCAN", "starting_structure": "a calculated one from the Materials Project"}, "ground_state": {"method": "r²SCAN", "program": "dft", "energy_above_hull_meV_per_atom": 0, "magnetic_order": "none"}, "run_times": {"this_property": ["HSE06 single point (38 atoms, 2×2×2 k-mesh): 29 s on 16 vCPUs (Intel Xeon).", "HSE06 DFPT permittivity and Born charges with their ground state (38 atoms, 2×2×2 k-mesh, further k-points of its own for the field's response): 2.0 min on 16 vCPUs (Intel Xeon).", "Together these used 39 vCPU-minutes."]}}